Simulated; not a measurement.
{"formula": "TiNb2Zn6", "space_group": "P6/mmm", "property": "Bader charges", "method": {"name": "r²SCAN, with Bader's analysis of the density", "program": "our DFT code", "known_error": "In our tests on over 100 crystals, our DFT code's and VASP's mean charges of an element differed by 0.01 e in the median, and by about 0.3 e at most, in perchlorates, where our DFT code's match a calculation with all the electrons."}, "notes": ["A Bader charge is not an oxidation state: in a salt it's usually smaller, and in an alloy it also counts how the atoms share the space.", "Our own script averages the atoms' charges, and gives any maximum of the density on a bond between two like atoms of a non-metal or metalloid to those atoms.", "Electrons between the atoms, as in an electride, count as an atom's unless the density has a maximum there."], "caution": "The crystal's structure or ground state is in some doubt; see the notes after the results.", "values": {"mean_charges_e": {"Ti": 1.18, "Nb": 0.86, "Zn": -0.48}, "mean_basin_volumes_Å3": {"Ti": 12.0, "Nb": 15.9, "Zn": 15.4}}, "structure": {"cell": {"a": 7.299, "c": 2.951}, "sites": [["Ti", "1a", 0, 0, 0], ["Nb", "2c", "1/3", "2/3", 0], ["Zn", "6k", 0.3322, 0, 0.5]], "relaxed_in": "r²SCAN", "starting_structure": "a calculated one from the Alexandria database"}, "ground_state": {"method": "r²SCAN", "program": "our DFT code", "energy_above_hull_meV_per_atom": 115, "magnetic_order": "ferromagnetic", "kind_of_order_is_decided_in_this_method": false}, "notes_on_the_results": {"notes": ["The remaining notes are on the crystal's structure and ground state.", "The magnetic order is undecided, since the lowest states are too close to rank with confidence. DFT often gives a metal weak moments that the real one lacks, so this one's may not be real."]}, "run_times": {"this_property": ["Our DFT code, r²SCAN single point with Bader charges (9 atoms, 833 k-points, spin-polarised): 95 s on 4 vCPUs (Intel Xeon)."]}}